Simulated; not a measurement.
{"formula": "La8RuRh2", "space_group": "C2/m", "property": "electric field gradients and quadrupole couplings", "method": {"name": "r²SCAN", "program": "dft", "known_error": "In our tests on 74 crystals, 83 quadrupole couplings of various elements lay typically 10% from the measured ones, and within 25% four times in five, though small ones can be far off."}, "notes": ["The gradients are for atoms at rest. Vzz is the tensor's principal value of largest size. A coupling is the size of eQVzz/h, for the isotope's tabulated quadrupole moment Q (Stone, IAEA, INDC(NDS)-0833, 2021). A site's number counts its element's sites in the structure's order."], "caution": "Some of these results are doubtful; see the notes after them.", "values": {"sites": {"La1": {"Vzz_1e21_V_per_m2": 3.01, "asymmetry": 0.01, "Vzz_axis": "at 43° to its shortest bond (to Ru)", "isotope": "139La", "quadrupole_coupling_size_MHz": 15.0, "highest_NQR_line_MHz": 3.22}, "La2": {"Vzz_1e21_V_per_m2": -4.59, "asymmetry": 0.18, "Vzz_axis": "at 28° to its shortest bond (to Rh)", "isotope": "139La", "quadrupole_coupling_size_MHz": 22.9, "highest_NQR_line_MHz": 4.88}, "La3": {"Vzz_1e21_V_per_m2": 2.28, "asymmetry": 0.31, "Vzz_axis": "at 52° to its shortest bond (to Ru)", "isotope": "139La", "quadrupole_coupling_size_MHz": 11.4, "highest_NQR_line_MHz": 2.41}, "Ru": {"Vzz_1e21_V_per_m2": -5.95, "asymmetry": 0.59, "isotope": "101Ru", "quadrupole_coupling_size_MHz": 66.1, "highest_NQR_line_MHz": 18.7}, "Rh": {"Vzz_1e21_V_per_m2": -8.25, "asymmetry": 0.37}}}, "structure": {"cell": {"a": 13.024, "b": 8.655, "c": 6.779, "beta": 105.87}, "sites": [["La", "4i", 0.1325, 0, 0.75], ["La", "4i", 0.4118, 0, 0.2382], ["La", "8j", 0.1422, 0.2173, 0.2531], ["Ru", "2a", 0, 0, 0], ["Rh", "4i", 0.2948, 0, 0.5292]], "relaxed_in": "r²SCAN", "starting_structure": "a calculated one from the Alexandria database"}, "ground_state": {"method": "r²SCAN", "program": "dft", "energy_above_hull_meV_per_atom": 70, "magnetic_order": "none"}, "notes_on_the_results": {"notes": ["At Ru and Rh, a coarser mesh of k-points may change the gradient by up to a quarter, or by 0.04 × 10²¹ V/m² where it is small."]}, "run_times": {"this_property": ["r²SCAN single point with electric field gradients, 2 runs (11 atoms): 15 s (240 k-points) and 25 s (512 k-points) on 16 vCPUs (AMD EPYC)."]}}